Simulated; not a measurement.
{"formula": "CeO2", "space_group": "Fm-3m", "property": "the electronic and static permittivities, Born charges and optical vibrations at Γ", "method": {"name": "the dielectric response, starting from the crystal as relaxed in PBE0", "program": "our DFT code", "run_in": "PBE0", "as_run": ["Our DFT code calculated the response to a field and the vibrations at Γ by perturbation theory in PBE0, for the relaxed crystal."], "by_quantity": ["birefringence: PBE0, of the electrons alone, at long wavelengths; in size", "refractive index: PBE0, of the electrons alone, at long wavelengths"], "in_general": "Perturbation theory gives the electronic permittivity and, except in most magnets, the Born charges. Where it can't take the ground state's functional, another stands in. Harmonic vibrations give the ions' part. Against measurements, r²SCAN's electronic permittivity was typically 5% off (HSE06's 2%), at worst 31% high or 66% low, and the top frequency 3%. Across 120 crystals, r²SCAN's static permittivity was typically 4% off below 20, and 21% above. Our DFT code gives the electrons' response and force constants. A repeat uses VASP. Our own scripts take slopes where runs give only forces or Berry phases, impose symmetry and sum rules, find the modes, and apply Gonze and Lee's formulas."}, "notes": ["Our DFT code calculated the response to a field and the vibrations at Γ by perturbation theory in PBE0, for the relaxed crystal."], "values": {"electronic_permittivity": 5.65, "static_permittivity": 27.6, "refractive_index": 2.376, "birefringence": 0, "lowest_optical_vibration_at_Γ_in_cm⁻¹": 266, "highest_vibration_at_Γ_without_the_longitudinal_shift_in_cm⁻¹": 451, "highest_vibration_at_Γ_with_the_longitudinal_shift_in_cm⁻¹": 589}, "structure": {"cell": {"a": 5.396}, "sites": [["Ce", "4a", 0, 0, 0], ["O", "8c", 0.25, 0.25, 0.25]], "relaxed_in": "PBE0", "starting_structure": "a measured one from the Crystallography Open Database"}, "notes_on_the_results": {"notes": ["Electronic permittivity ε∞, with the ions held: 5.65. Well below the gap and above the vibrations, the mean gives a refractive index of 2.376.", "Born charges in e, as means over directions: Ce +5.69, O −2.85.", "Static permittivity, with the ions free and the cell held: 27.6. The ions' part comes from the vibration at 266 cm⁻¹, whose kinetic energy is 81% O and 19% Ce.", "Optical vibrations at Γ, without the longitudinal shift, in cm⁻¹: 266* (×3), 451 (×3). Those marked * are infrared-active. The lowest one's kinetic energy is 81% O and 19% Ce, and the highest one's 100% O. With the field that a long polar wave brings, the highest frequency in any direction is 589 cm⁻¹, and that vibration's kinetic energy is 81% O and 19% Ce."]}, "run_times": {"this_calculation": ["Our DFT code, PBE0 DFPT Γ-point phonons with their ground state (3 atoms, 7×7×7 k-mesh): 67 s on 16 vCPUs (AMD EPYC).", "Our DFT code, PBE0 single point (3 atoms, 5×5×5 k-mesh): 9 s on 16 vCPUs (AMD EPYC).", "Our DFT code, PBE0 DFPT permittivity and Born charges with their ground state (3 atoms, 5×5×5 k-mesh): 15 s on 16 vCPUs (AMD EPYC).", "Together these used 24 vCPU-minutes."]}}